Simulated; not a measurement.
{"formula": "SrCrO4", "space_group": "P2_1/c", "property": "surface energy and band edges", "of": {"face": "(0 1 1)", "termination": "O, with O at 0.71 Å and Sr at 1.08 Å beneath it as cut"}, "method": {"name": "r²SCAN on a slab, with HSE06 for the band edges that are marked so", "program": "dft", "known_error": "In our tests on ten faces, ionisation energies were on average 0.4 eV off in HSE06 and 0.8 in r²SCAN, and up to 1.1 and 1.7 too low (MgO), and seven faces' affinities 0.3 and 0.4 eV off on average, and up to 0.9 and 1.2; the surface energy is untested."}, "notes": ["The band edges are the crystal's own, and leave out the face's states in the gap.", "The cut isn't flat, but goes round some atoms.", "The cut breaks 11.7 Sr–O (2.58 to 2.71 Å) bonds per nm², for the two new faces together.", "The slab is bare and stoichiometric. A learned potential (PET-OMat) chose its cut and starting positions, from which r²SCAN relaxed it, with its middle held. A reconstruction may have been missed.", "The remaining notes are on the crystal's structure and ground state.", "In a chromate or an alkali metal's vanadate, the gap in r²SCAN can be too wide, as four were by 15 to 23% in our tests."], "structure": {"cell": {"a": 6.734, "b": 7.392, "c": 8.595, "beta": 126.57}, "sites": [["Sr", "4e", 0.1709, 0.1578, 0.2731], ["Cr", "4e", 0.3119, 0.6652, 0.1971], ["O", "4e", 0.1199, 0.6618, 0.6197], ["O", "4e", 0.2003, 0.5046, 0.2568], ["O", "4e", 0.33, 0.6019, 0.0238], ["O", "4e", 0.4071, 0.2202, 0.1217]], "relaxed_in": "r²SCAN", "starting_structure": "a measured one from the Crystallography Open Database", "slab": {"atoms": 96, "thickness_A": 20.2, "surface_cell": {"a": 6.73, "b": 10.24, "gamma": 80.9}}}, "values": {"surface_energy_J_per_m2": 0.36, "ionisation_energy_eV": 7.55, "electron_affinity_eV": 4.42, "ionisation_energy_hse06_eV": 8.29, "electron_affinity_hse06_eV": 4.01, "gap_at_face_eV": 3.0, "filled_surface_states_above_valence_top_eV": 0.12, "tensile_surface_stress_averaged_over_directions_N_per_m": 0.9, "outer_atoms_move_out_from_slab_middle_A": {"O": -0.01}}, "ground_state": {"method": "r²SCAN", "program": "dft", "energy_above_hull_meV_per_atom": 0, "magnetic_order": "none"}, "run_times": {"this_property": ["The learned potential PET-OMat, first guess at the structure, which DFT may not use (24 atoms): 12 s on 4 vCPUs (Intel Xeon).", "The learned potential PET-OMat, screening and relaxations of candidate slabs, 3 runs (at most 128 atoms): from 3.0 min (1 face) to 11 min (16 faces) on 16 vCPUs (AMD EPYC), summing to 18 min.", "r²SCAN relaxation in a fixed cell (72 atoms, 6 k-points, cell with vacuum, 6 steps): 4 s on one H100 GPU.", "r²SCAN relaxation in a fixed cell (48 atoms, 9 k-points, cell with vacuum, 7 steps): 18 s on 16 vCPUs (AMD EPYC).", "r²SCAN relaxation in a fixed cell (48 atoms, 9 k-points, cell with vacuum, 6 steps): 59 s on 4 vCPUs (Intel Xeon 6975P-C).", "r²SCAN single point (72 atoms, 6 k-points, cell with vacuum): 4 s on one H100 GPU.", "r²SCAN single point, 5 runs: from 9 s (24 atoms, 36 k-points) to 2.2 min (48 atoms, 9 k-points, cell with vacuum) on 4 vCPUs (Intel Xeon), summing to 3.4 min.", "r²SCAN relaxation in a fixed cell, 3 runs (cell with vacuum): from 54 s (72 atoms, 9 k-points, 6 steps) to 83 s (96 atoms, 6 k-points, 5 steps) on 16 vCPUs (Intel Xeon), summing to 3.2 min.", "r²SCAN single point, 6 runs (cell with vacuum): from 18 s (48 atoms, 4 k-points) to 49 s (96 atoms, 6 k-points) on 16 vCPUs (Intel Xeon), summing to 3.1 min.", "r²SCAN single point with band energies, 3 runs (cell with vacuum): from 59 s (72 atoms, 9 k-points, bands at 20 k-points) to 2.0 min (96 atoms, 6 k-points, bands at 17 k-points) on 16 vCPUs (Intel Xeon), summing to 4.3 min.", "r²SCAN single point with band energies, 2 runs (24 atoms, bands at 1 k-point): 14 s (20 k-points) and 27 s (3×3×3 k-mesh) on 4 vCPUs (Intel Xeon).", "HSE06 single point with band energies (24 atoms, 20 k-points, bands at 5 k-points): 38 s on 16 vCPUs (Intel Xeon).", "HSE06 single point, 3 runs (4 k-points, cell with vacuum): from 61 s (48 atoms) to 3.1 min (72 atoms) on 16 vCPUs (Intel Xeon), summing to 5.9 min.", "Together these used 9.8 vCPU-hours and 8 s of an H100.", "These runs were for 3 cuts of its faces together."]}}